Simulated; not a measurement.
{"material": "amorphous SiO₂/largely crystalline HfO₂ with an oxide layer of 75% Mo and 25% Ba", "family": "dipole layers between amorphous silica and largely crystalline hafnia", "design": {"dopant": "Mo", "codopant": "Ba", "share": 25}, "added_cations_1e14_per_cm2": {"Ba": 1.81, "Mo": 5.44}, "method": "Learned potentials made this structure. NEP89 quenched the two films, and PET-MAD relaxed them, and then, with every mass set to 25 u, melted the middle of the stack at 5000 K, held it at 3200 K for 4.5 ps, cooled it to 1400 K in 9 ps and then to 100 K, and relaxed it. r²SCAN at 500 eV (PAW, Γ point, dipole correction) then relaxed it for up to 12 steps, towards 0.12 eV/Å. Atoms tagged 0 stayed where the potentials put them, and those tagged 2 moved as one body. The undoped stacks' and crystalline oxides' values were calculated beforehand in the DFT code, with the same PAW files. A threshold shift is the vacuum step of a blank, which is the same stack with a layer of HfO₂, less this stack's.", "check_against_measurements": "This method missed its check: for six elements, differences between mean shifts were 0.32 V off, where 0.25 was allowed and predicting no change gives 0.44. That supports a large change's direction, and not its size. The other quantities are unchecked. No measured shift was compared for Ba. No measured shift was compared for Mo.", "limits": "There is no silicon channel, gate metal or fixed charge, and the layer was put at the interface by hand. The potentials have no explicit long-range electrostatics. PET-MAD's energies favour large dipoles more than r²SCAN's do, so it probably exaggerates differences between layers. The slab's free faces can set its gap. The melt's height is fixed by an assumed volume for each oxide, which the added thickness mostly repeats.", "note": "This is one small glass. Its step scatters from glass to glass by 0.6 to 1.2 V, depending on the layer, so only the mean of many is a prediction. A state's shares are as the DFT code divides it among the atoms, and another division would give other shares.", "zero_of_the_shifts": "The blank only adds HfO₂ to HfO₂, which should shift nothing, yet its vacuum step lies 0.26 ± 0.05 V from that of the stack with no layer, for an unknown cause. So the zero of these shifts is unsure by about that much, and those from the blank were mostly more negative than the measured ones.", "threshold_shift_of_all_cells_V": {"mean": -0.727, "standard_error": 0.089, "cells": 125, "mean_from_the_stack_with_no_layer": -0.458}, "r2SCAN": {"vacuum_step_hafnia_less_silica_eV": -0.723, "slab_gap_eV": 3.132, "highest_filled_state_shares": {"Si": 0.0, "O": 0.95, "Hf": 0.05, "Mo": 0.0, "Ba": 0.0}, "lowest_empty_state_shares": {"Si": 0.0, "O": 0.4, "Hf": 0.02, "Mo": 0.57, "Ba": 0.0}, "threshold_shift_V": -0.67, "largest_force_left_eV_per_angstrom": 0.482, "dopants": {"Ba": {"effective_coordination_number": 5.22, "oxygen_bond_angstrom": 2.694, "share_of_its_oxygens_on_Si": 0.0, "share_of_its_oxygens_on_Hf": 0.3}, "Mo": {"effective_coordination_number": 3.79, "oxygen_bond_angstrom": 1.773, "share_of_its_oxygens_on_Si": 0.0, "share_of_its_oxygens_on_Hf": 0.36}}, "Si_O_Si_bridges": 48, "oxygens_on_one_Si": 0, "O_O_bonds": 0}, "structure_from_the_learned_potentials": {"cell_angstrom": [10.5, 10.5, 31.0], "elements": "Si O O O O O O O O O Si Si O Si O O O O O Si O O Si Si Si O O Si O O O O O Si Si Si Si O O O Si O Si O O Si O Si O O O O O O O Si Si O O Si O Si Si O O Si O O O O O Si Hf Hf O Hf Hf O O O Hf O Hf O O O O O O O O O O O Hf Hf O O O O O O O O O O O Hf O O O Hf O Hf Hf O Hf O O Hf O Hf Hf O O Hf O O Hf O O Hf Hf O Hf O O O Hf O Hf O O Hf Mo O Mo Ba Ba O O O Mo O O O O O O Mo O Mo O O O O O O O Mo O O", "tags": "0100100000001111101000011001101000111101010101101010101100100110000111101112121222122222222111221122211212211212121112121222111221112121111212211111111111111111111111111111", "positions_angstrom": [[1.001, 0.464, 6.483], [0.799, 9.282, 10.217], [0.733, 9.462, 5.857], [10.414, 1.648, 6.142], [2.748, 8.954, 12.115], [9.079, 9.995, 8.821], [3.467, 5.588, 7.696], [7.79, 6.24, 5.495], [2.524, 7.428, 5.87], [0.857, 7.606, 7.808], [3.625, 1.691, 6.947], [9.263, 5.832, 6.078], [9.142, 1.855, 12.531], [4.199, 9.584, 11.773], [6.291, 1.94, 12.505], [7.609, 4.067, 12.415], [7.286, 6.634, 11.865], [1.061, 4.887, 8.045], [0.62, 0.022, 12.492], [0.24, 6.236, 8.438], [2.949, 3.075, 7.434], [9.174, 3.035, 8.175], [0.988, 7.881, 6.206], [8.142, 5.294, 11.533], [2.346, 3.749, 11.487], [4.939, 6.402, 5.547], [7.831, 2.153, 6.117], [0.084, 1.462, 11.866], [0.336, 6.415, 10.02], [4.55, 7.909, 7.627], [4.86, 1.854, 10.331], [6.599, 3.22, 8.175], [0.977, 0.293, 8.089], [2.572, 4.368, 8.308], [7.727, 2.508, 12.013], [0.051, 10.428, 9.336], [0.519, 6.206, 11.611], [7.414, 9.013, 10.678], [10.41, 6.859, 5.485], [5.329, 8.494, 12.258], [3.802, 6.824, 6.662], [7.79, 2.344, 10.388], [9.294, 2.764, 6.551], [8.063, 4.834, 9.947], [5.089, 1.95, 6.279], [6.424, 7.825, 11.218], [2.67, 3.962, 9.89], [7.906, 3.385, 9.152], [1.197, 2.656, 11.911], [3.947, 0.714, 8.18], [4.184, 0.527, 12.508], [9.305, 6.053, 7.702], [10.381, 1.214, 10.282], [6.349, 5.993, 7.657], [1.785, 5.227, 11.966], [4.769, 1.955, 11.952], [7.565, 9.588, 9.151], [6.233, 4.165, 5.72], [0.623, 7.687, 12.304], [6.339, 5.727, 6.05], [6.504, 0.295, 8.925], [4.976, 0.563, 9.377], [1.152, 9.142, 11.788], [2.498, 0.951, 6.035], [7.126, 8.416, 8.132], [6.422, 2.822, 6.588], [9.533, 4.225, 5.826], [9.649, 5.52, 12.069], [5.645, 7.182, 9.946], [3.731, 3.201, 12.207], [4.439, 9.766, 10.195], [5.906, 7.376, 8.362], [1.803, 2.74, 21.389], [8.841, 2.724, 21.444], [5.296, 6.635, 19.651], [8.804, 7.021, 25.086], [5.265, 7.925, 21.464], [1.801, 8.276, 23.501], [3.596, 6.796, 21.564], [1.804, 0.301, 23.696], [3.553, 9.688, 23.985], [5.303, 8.276, 23.503], [7.078, 5.334, 20.046], [0.056, 5.872, 25.509], [3.553, 3.065, 25.456], [8.804, 5.549, 23.7], [0.054, 8.311, 25.458], [5.302, 3.025, 23.5], [7.049, 3.064, 25.456], [7.053, 8.314, 25.461], [3.555, 0.625, 25.51], [8.811, 1.436, 19.668], [1.876, 0.011, 15.706], [4.467, 3.086, 15.905], [3.554, 4.436, 23.985], [0.054, 9.686, 23.988], [0.034, 1.589, 21.613], [0.066, 6.87, 21.616], [0.054, 3.063, 25.454], [7.052, 0.624, 25.515], [1.804, 3.026, 23.5], [7.026, 9.43, 21.742], [0.01, 4.162, 21.824], [3.554, 5.874, 25.512], [3.503, 4.126, 21.825], [8.803, 8.276, 23.503], [5.305, 0.3, 23.696], [0.115, 0.12, 20.16], [5.303, 4.138, 20.015], [5.302, 5.55, 23.697], [1.769, 4.077, 19.913], [7.053, 9.686, 23.99], [3.348, 0.017, 18.062], [1.805, 7.021, 25.083], [5.293, 2.688, 21.381], [5.284, 1.193, 19.894], [7.038, 0.133, 20.021], [8.802, 0.3, 23.701], [8.864, 9.354, 19.851], [5.304, 1.771, 25.084], [8.831, 6.512, 19.867], [8.803, 1.772, 25.085], [5.303, 7.021, 25.086], [7.052, 5.875, 25.51], [3.538, 1.61, 21.637], [3.499, 0.139, 20.169], [4.517, 7.816, 17.119], [0.054, 0.624, 25.51], [1.805, 1.773, 25.083], [1.819, 6.578, 19.825], [0.008, 9.39, 21.857], [1.823, 7.94, 21.395], [7.052, 4.437, 23.985], [7.106, 1.619, 21.52], [0.054, 4.437, 23.984], [0.988, 7.166, 15.966], [7.182, 4.186, 21.776], [5.215, 9.134, 19.828], [8.812, 7.976, 21.372], [1.806, 5.551, 23.693], [0.133, 5.432, 20.109], [3.55, 8.315, 25.455], [8.803, 3.026, 23.501], [3.474, 5.279, 20.057], [1.888, 0.724, 17.288], [0.007, 5.489, 17.971], [5.79, 7.949, 18.241], [3.293, 8.391, 14.979], [9.325, 8.375, 17.356], [9.329, 5.57, 15.388], [1.768, 9.333, 19.99], [7.071, 6.843, 17.827], [6.838, 0.382, 16.036], [7.005, 6.854, 21.516], [1.548, 4.353, 15.544], [3.532, 4.93, 17.975], [7.186, 4.186, 18.069], [3.876, 5.691, 15.324], [8.166, 9.806, 15.63], [8.277, 2.818, 18.176], [8.902, 3.934, 19.784], [0.319, 5.547, 16.205], [7.091, 1.759, 15.087], [6.776, 9.487, 18.004], [7.17, 1.393, 17.784], [9.481, 2.963, 17.004], [1.816, 1.336, 19.839], [5.338, 10.137, 15.527], [3.599, 9.374, 21.847], [3.386, 4.334, 16.283], [2.098, 2.438, 17.157], [0.293, 0.104, 18.026]]}, "structure_after_r2SCAN": {"cell_angstrom": [10.5, 10.5, 31.0], "elements": "Si O O O O O O O O O Si Si O Si O O O O O Si O O Si Si Si O O Si O O O O O Si Si Si Si O O O Si O Si O O Si O Si O O O O O O O Si Si O O Si O Si Si O O Si O O O O O Si Hf Hf O Hf Hf O O O Hf O Hf O O O O O O O O O O O Hf Hf O O O O O O O O O O O Hf O O O Hf O Hf Hf O Hf O O Hf O Hf Hf O O Hf O O Hf O O Hf Hf O Hf O O O Hf O Hf O O Hf Mo O Mo Ba Ba O O O Mo O O O O O O Mo O Mo O O O O O O O Mo O O", "tags": "0100100000001111101000011001101000111101010101101010101100100110000111101112121222122222222111221122211212211212121112121222111221112121111212211111111111111111111111111111", "positions_angstrom": [[1.001, 0.464, 6.483], [0.773, 9.286, 10.236], [0.733, 9.462, 5.857], [10.414, 1.648, 6.142], [2.738, 8.947, 12.054], [9.079, 9.995, 8.821], [3.467, 5.588, 7.696], [7.79, 6.24, 5.495], [2.524, 7.428, 5.87], [0.857, 7.606, 7.808], [3.625, 1.691, 6.947], [9.263, 5.832, 6.078], [9.172, 1.933, 12.514], [4.192, 9.567, 11.838], [6.303, 1.965, 12.543], [7.586, 4.085, 12.412], [7.257, 6.618, 11.889], [1.061, 4.887, 8.045], [0.624, 0.042, 12.498], [0.24, 6.236, 8.438], [2.949, 3.075, 7.434], [9.174, 3.035, 8.175], [0.988, 7.881, 6.206], [8.146, 5.298, 11.524], [2.36, 3.748, 11.477], [4.939, 6.402, 5.547], [7.831, 2.153, 6.117], [0.096, 1.47, 11.865], [0.329, 6.398, 10.02], [4.55, 7.909, 7.627], [4.869, 1.854, 10.342], [6.599, 3.22, 8.175], [0.977, 0.293, 8.089], [2.572, 4.368, 8.308], [7.736, 2.519, 12.011], [0.051, 10.429, 9.346], [0.521, 6.213, 11.614], [7.424, 9.002, 10.674], [10.41, 6.859, 5.485], [5.327, 8.441, 12.276], [3.802, 6.824, 6.662], [7.772, 2.352, 10.389], [9.294, 2.764, 6.551], [8.066, 4.836, 9.943], [5.089, 1.95, 6.279], [6.428, 7.833, 11.215], [2.69, 3.97, 9.887], [7.906, 3.385, 9.152], [1.232, 2.648, 11.892], [3.947, 0.714, 8.18], [4.207, 0.534, 12.537], [9.305, 6.053, 7.702], [10.38, 1.225, 10.281], [6.349, 5.993, 7.657], [1.796, 5.226, 11.971], [4.785, 1.949, 11.961], [7.565, 9.588, 9.151], [6.233, 4.165, 5.72], [0.597, 7.685, 12.294], [6.339, 5.727, 6.05], [6.504, 0.295, 8.925], [4.973, 0.552, 9.392], [1.151, 9.144, 11.813], [2.498, 0.951, 6.035], [7.126, 8.416, 8.132], [6.422, 2.822, 6.588], [9.533, 4.225, 5.826], [9.648, 5.515, 12.068], [5.66, 7.169, 9.945], [3.762, 3.229, 12.204], [4.485, 9.772, 10.255], [5.906, 7.376, 8.362], [3.516, 0.196, 21.26], [10.505, 0.205, 21.283], [7.476, 4.351, 19.322], [10.562, 4.41, 24.969], [7.104, 5.415, 21.304], [3.558, 5.665, 23.384], [5.469, 4.251, 21.251], [3.561, -2.31, 23.579], [5.311, 7.077, 23.868], [7.06, 5.665, 23.386], [8.881, 2.848, 20.003], [1.814, 3.261, 25.392], [5.31, 0.454, 25.339], [10.561, 2.938, 23.583], [1.811, 5.7, 25.341], [7.059, 0.414, 23.383], [8.807, 0.453, 25.338], [8.81, 5.703, 25.344], [5.312, -1.986, 25.393], [10.096, -0.88, 19.264], [3.645, -2.314, 15.639], [6.173, 0.74, 15.653], [5.311, 1.825, 23.868], [1.811, 7.075, 23.871], [1.657, -0.973, 21.293], [1.805, 4.308, 21.482], [1.811, 0.452, 25.337], [8.81, -1.987, 25.397], [3.561, 0.415, 23.383], [8.804, 6.833, 21.653], [1.77, 1.571, 21.704], [5.312, 3.263, 25.395], [5.207, 1.551, 21.685], [10.56, 5.665, 23.386], [7.063, -2.311, 23.579], [1.959, -2.494, 19.997], [7.052, 1.764, 19.952], [7.06, 2.939, 23.58], [3.477, 1.537, 19.766], [8.81, 7.076, 23.873], [5.144, -2.308, 17.953], [3.562, 4.41, 24.966], [7.044, 0.207, 21.268], [7.065, -1.179, 19.736], [8.725, -2.402, 19.975], [10.56, -2.311, 23.584], [10.64, 6.977, 19.778], [7.061, -0.84, 24.966], [10.538, 4.122, 19.69], [10.561, -0.839, 24.968], [7.06, 4.41, 24.969], [8.809, 3.264, 25.393], [5.306, -0.936, 21.536], [5.323, -2.359, 20.072], [6.086, 5.736, 17.143], [1.811, -1.987, 25.393], [3.562, -0.838, 24.966], [3.543, 4.039, 19.708], [1.845, 6.797, 21.721], [3.614, 5.388, 21.256], [8.809, 1.826, 23.868], [8.84, -0.968, 21.51], [1.812, 1.826, 23.867], [2.678, 4.854, 15.842], [8.894, 1.59, 21.694], [6.987, 6.765, 19.771], [10.583, 5.471, 21.247], [3.564, 2.94, 23.576], [1.826, 2.914, 19.979], [5.307, 5.704, 25.338], [10.56, 0.414, 23.384], [5.153, 2.702, 19.895], [3.675, -1.606, 17.229], [1.758, 3.09, 17.85], [7.605, 5.675, 17.94], [5.055, 6.073, 14.824], [10.951, 6.311, 16.905], [11.069, 3.184, 15.256], [3.591, 6.792, 19.832], [8.687, 4.864, 16.877], [8.401, -1.671, 15.28], [8.797, 4.277, 21.527], [3.295, 2.037, 15.432], [5.336, 2.501, 17.847], [8.943, 1.997, 17.971], [5.616, 3.377, 15.237], [9.815, 7.793, 15.195], [9.827, 0.468, 17.894], [10.609, 1.518, 19.696], [2.045, 3.22, 16.095], [8.409, -0.712, 13.87], [8.59, 7.256, 17.969], [8.714, -0.542, 16.827], [11.218, 0.667, 16.954], [3.609, -1.18, 19.719], [6.963, 7.818, 15.22], [5.34, 6.792, 21.734], [5.125, 1.978, 16.134], [3.884, 0.106, 17.057], [2.039, -2.256, 17.908]]}, "run_times": ["melt and quench of 2 cells with the learned potential PET-MAD, 64 runs (172 atoms): 2,215 to 5,011 s each on 4 vCPUs (AMD EPYC, Intel Xeon).", "r²SCAN relaxation, 128 runs (172 atoms): 112 to 2,247 s each on 16 vCPUs (AMD EPYC, Intel Xeon).", "HSE06 single point, 4 runs (172 atoms): 556 to 752 s each on 16 vCPUs (AMD EPYC, Intel Xeon)."]}